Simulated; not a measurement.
{"material": "amorphous SiO₂/largely crystalline HfO₂ with an oxide layer of Hg, at 3.6×10¹⁴ cations/cm²", "family": "thinner and thicker dipole layers between amorphous silica and largely crystalline hafnia", "design": {"dopant": "Hg", "codopant": null, "share": 50, "cations": 4}, "added_cations_1e14_per_cm2": {"Hg": 3.63}, "method": "Learned potentials made this structure. NEP89 quenched the two films, and PET-MAD relaxed them, and then, with every mass set to 25 u, melted the middle of the stack at 5000 K, held it at 3200 K for 4.5 ps, cooled it to 1400 K in 9 ps and then to 100 K, and relaxed it. r²SCAN at 500 eV (PAW, Γ point, dipole correction) then relaxed it for up to 12 steps, towards 0.12 eV/Å. Atoms tagged 0 stayed where the potentials put them, and those tagged 2 moved as one body. The undoped stacks' and crystalline oxides' values were calculated beforehand in the DFT code, with the same PAW files. A threshold shift is the vacuum step of a blank, which is the same stack with a layer of HfO₂, less this stack's. The blank's layer has as many cations as this one. What HSE06 adds to the blank is taken from a blank with eight. No cell was tested for whether bonds still join the silica to the hafnia.", "check_against_measurements": "At this dose the method failed its check. With La, Al and Y, mean shifts from the blank were 0.165 V off, where predicting no shift gives 0.166, though the three came out in the measured order. From the stack with no layer, which wasn't the check's zero, they were 0.05 V off. The measured values were interpolated or scaled from other doses, and the other elements and quantities are unchecked at this one. No measured shift was compared for Hg.", "limits": "There is no silicon channel, gate metal or fixed charge, and the layer was put at the interface by hand. The potentials have no explicit long-range electrostatics. PET-MAD's energies favour large dipoles more than r²SCAN's do, so it probably exaggerates differences between layers. The slab's free faces can set its gap. The melt's height is fixed by an assumed volume for each oxide, which the added thickness mostly repeats.", "note": "This is one small glass. Its step scatters from glass to glass by 0.6 to 1.2 V, depending on the layer, so only the mean of many is a prediction. A state's shares are as the DFT code divides it among the atoms, and another division would give other shares.", "zero_of_the_shifts": "The blank only adds HfO₂ to HfO₂, which should shift nothing, yet its vacuum step lies 0.21 ± 0.05 V from that of the stack with no layer, for an unknown cause. So the zero of these shifts is unsure by about that much, and those from the blank were mostly more negative than the measured ones.", "threshold_shift_of_all_cells_V": {"mean": -0.625, "standard_error": 0.087, "cells": 96, "mean_from_the_stack_with_no_layer": -0.365}, "left_out_of_the_mean_because": "the gap was under 0.2 eV", "r2SCAN": {"vacuum_step_hafnia_less_silica_eV": -0.203, "slab_gap_eV": 0.053, "highest_filled_state_shares": {"O": 0.96, "Si": 0.0, "Hf": 0.04, "Hg": 0.0}, "lowest_empty_state_shares": {"O": 0.96, "Si": 0.0, "Hf": 0.04, "Hg": 0.0}, "threshold_shift_V": -0.713, "largest_force_left_eV_per_angstrom": 0.093, "dopants": {"Hg": {"effective_coordination_number": 1.93, "oxygen_bond_angstrom": 2.121, "share_of_its_oxygens_on_Si": 0.83, "share_of_its_oxygens_on_Hf": 0.17}}, "Si_O_Si_bridges": 42, "oxygens_on_one_Si": 11, "O_O_bonds": 0}, "structure_from_the_learned_potentials": {"cell_angstrom": [10.5, 10.5, 28.0], "elements": "O Si O O O O O O Si Si O O O Si O O O Si O O Si O O O Si Si O Si Si Si Si O O O O O O Si Si O Si O Si O O O O O Si Si O O O Si O O O Si O O Si O Si O O Si Si O O O O O Hf O O O Hf O O O O O O O O O Hf O Hf O O O O O O O Hf O O O O O Hf O Hf O O O Hf O Hf Hf Hf O O O Hf O Hf Hf O O O Hf Hf O Hf O Hf O O Hf O O O Hf O Hf Hf Hf O Hf O O Hg Hg O Hg Hg O O O", "tags": "11000011000111110101000110110001100010001001010111000100100101010110100021211122221122221212212211122111121222221212111121122122212211111212211111111111", "positions_angstrom": [[0.38, 4.639, 11.788], [0.854, 1.14, 9.455], [7.84, 9.416, 5.787], [8.157, 5.403, 7.576], [1.144, 0.239, 6.033], [3.814, 4.537, 5.774], [2.222, 8.922, 15.258], [6.765, 0.896, 9.839], [5.002, 1.686, 6.309], [2.759, 5.348, 6.737], [5.724, 2.92, 5.563], [2.581, 0.196, 13.389], [6.96, 8.651, 10.346], [1.497, 9.57, 13.996], [8.147, 4.668, 12.234], [6.444, 6.454, 13.187], [7.448, 3.324, 9.084], [9.436, 5.337, 11.51], [1.737, 1.59, 8.156], [1.019, 8.605, 12.696], [8.158, 5.497, 5.948], [0.932, 2.723, 5.835], [3.029, 6.828, 6.155], [9.197, 5.121, 9.9], [10.032, 8.423, 11.959], [9.995, 9.21, 8.839], [10.022, 8.628, 10.331], [1.396, 3.443, 11.397], [6.322, 9.556, 6.353], [4.019, 7.942, 6.771], [8.679, 4.283, 8.626], [5.013, 5.516, 10.184], [9.574, 6.858, 12.049], [1.177, 5.092, 6.635], [6.14, 9.698, 7.971], [0.122, 8.522, 5.79], [1.54, 2.467, 12.642], [4.744, 5.787, 8.633], [5.435, 4.437, 6.018], [9.903, 0.354, 8.888], [6.776, 4.824, 13.126], [5.652, 0.36, 5.692], [0.051, 3.935, 6.413], [5.459, 4.228, 12.335], [9.838, 3.474, 7.808], [5.065, 2.86, 10.192], [8.956, 8.503, 7.826], [1.634, 0.162, 10.428], [2.499, 1.809, 13.758], [6.199, 2.308, 9.203], [4.578, 7.365, 8.207], [5.369, 8.294, 5.939], [9.338, 4.465, 5.459], [8.176, 10.333, 13.775], [8.583, 6.984, 5.548], [2.973, 9.179, 6.68], [0.661, 2.592, 10.207], [1.333, 9.26, 6.637], [5.412, 1.902, 7.854], [2.925, 4.052, 11.124], [9.041, 8.372, 6.205], [6.831, 0.005, 12.814], [1.845, 1.586, 6.536], [9.044, 9.471, 12.651], [5.596, 4.886, 7.58], [4.542, 4.15, 11.029], [6.675, 9.858, 9.46], [3.397, 1.702, 6.126], [1.787, 2.156, 15.161], [3.217, 5.222, 8.319], [0.969, 8.95, 8.194], [6.674, 5.241, 5.319], [6.296, 7.658, 22.255], [3.784, 9.476, 18.99], [10.253, 5.919, 22.628], [6.8, 1.003, 16.846], [7.702, 9.544, 17.1], [9.507, 3.204, 16.271], [2.194, 9.415, 22.675], [4.999, 9.407, 22.624], [2.513, 4.16, 20.851], [10.294, 4.171, 20.665], [3.234, 4.42, 16.262], [6.495, 2.329, 19.283], [2.195, 5.91, 22.669], [7.769, 0.661, 20.864], [6.295, 0.658, 22.251], [7.441, 9.412, 22.681], [10.418, 0.47, 18.61], [10.3, 0.662, 20.668], [5.408, 3.241, 16.946], [10.245, 2.422, 22.619], [2.519, 0.66, 20.86], [3.729, 5.8, 19.057], [5.05, 7.652, 20.666], [7.772, 7.665, 20.87], [2.916, 2.603, 17.101], [1.43, 3.792, 17.984], [9.035, 9.47, 19.05], [5.042, 4.157, 20.658], [2.189, 2.414, 22.67], [6.018, 8.294, 16.675], [5.376, 0.896, 18.48], [9.361, 0.364, 16.918], [2.537, 5.731, 17.476], [10.302, 7.676, 20.675], [7.791, 9.412, 15.02], [7.766, 4.166, 20.858], [3.633, 5.909, 21.142], [7.436, 2.412, 22.67], [8.884, 5.915, 21.154], [1.045, 4.164, 22.248], [2.686, 9.528, 17.196], [5.048, 0.654, 20.663], [3.971, 2.444, 13.803], [4.998, 5.903, 22.62], [5.144, 7.738, 18.479], [0.633, 6.233, 17.467], [10.024, 7.594, 18.425], [9.894, 4.129, 18.183], [4.994, 2.41, 22.617], [8.597, 1.331, 14.365], [9.537, 2.336, 19.014], [1.051, 7.665, 22.258], [1.046, 0.664, 22.253], [3.46, 7.59, 17.198], [3.635, 9.411, 21.147], [7.441, 5.908, 22.679], [8.879, 2.415, 21.145], [6.252, 6.138, 18.606], [10.251, 9.423, 22.639], [3.63, 2.411, 21.14], [3.786, 2.388, 18.958], [1.341, 1.075, 17.313], [6.333, 9.551, 18.672], [7.304, 2.891, 16.181], [7.741, 4.084, 17.704], [6.291, 4.159, 22.246], [10.33, 1.48, 15.586], [8.888, 9.415, 21.159], [2.52, 7.663, 20.863], [5.902, 4.145, 18.672], [1.007, 9.145, 18.258], [9.186, 5.85, 19.104], [5.475, 1.26, 13.416], [3.151, 9.454, 11.129], [6.935, 4.056, 14.518], [5.223, 8.06, 11.935], [6.322, 7.285, 15.032], [8.771, 7.862, 17.017], [3.903, 0.682, 16.901], [0.219, 10.395, 14.441]]}, "structure_after_r2SCAN": {"cell_angstrom": [10.5, 10.5, 28.0], "elements": "O Si O O O O O O Si Si O O O Si O O O Si O O Si O O O Si Si O Si Si Si Si O O O O O O Si Si O Si O Si O O O O O Si Si O O O Si O O O Si O O Si O Si O O Si Si O O O O O Hf O O O Hf O O O O O O O O O Hf O Hf O O O O O O O Hf O O O O O Hf O Hf O O O Hf O Hf Hf Hf O O O Hf O Hf Hf O O O Hf Hf O Hf O Hf O O Hf O O O Hf O Hf Hf Hf O Hf O O Hg Hg O Hg Hg O O O", "tags": "11000011000111110101000110110001100010001001010111000100100101010110100021211122221122221212212211122111121222221212111121122122212211111212211111111111", "positions_angstrom": [[0.294, 4.613, 11.82], [0.828, 1.149, 9.44], [7.84, 9.416, 5.787], [8.157, 5.403, 7.576], [1.144, 0.239, 6.033], [3.814, 4.537, 5.774], [1.851, 8.707, 15.183], [6.744, 0.883, 9.847], [5.002, 1.686, 6.309], [2.759, 5.348, 6.737], [5.724, 2.92, 5.563], [2.306, 0.079, 13.407], [6.851, 8.602, 10.335], [1.207, 9.443, 13.924], [8.06, 4.499, 12.268], [6.331, 6.277, 13.123], [7.448, 3.324, 9.084], [9.318, 5.246, 11.54], [1.737, 1.59, 8.156], [0.773, 8.519, 12.623], [8.158, 5.497, 5.948], [0.932, 2.723, 5.835], [3.029, 6.828, 6.155], [9.143, 5.093, 9.926], [9.786, 8.341, 11.919], [9.995, 9.21, 8.839], [9.9, 8.605, 10.313], [1.304, 3.422, 11.385], [6.322, 9.556, 6.353], [4.019, 7.942, 6.771], [8.679, 4.283, 8.626], [4.971, 5.475, 10.191], [9.344, 6.782, 12.026], [1.177, 5.092, 6.635], [6.14, 9.698, 7.971], [0.122, 8.522, 5.79], [1.386, 2.394, 12.597], [4.744, 5.787, 8.633], [5.435, 4.437, 6.018], [9.903, 0.354, 8.888], [6.649, 4.652, 13.106], [5.652, 0.36, 5.692], [0.051, 3.935, 6.413], [5.337, 4.053, 12.322], [9.838, 3.474, 7.808], [5.007, 2.833, 10.129], [8.956, 8.503, 7.826], [1.603, 0.176, 10.424], [2.217, 1.688, 13.768], [6.2, 2.299, 9.198], [4.578, 7.365, 8.207], [5.369, 8.294, 5.939], [9.338, 4.465, 5.459], [7.784, 10.155, 13.686], [8.583, 6.984, 5.548], [2.973, 9.179, 6.68], [0.591, 2.6, 10.171], [1.333, 9.26, 6.637], [5.412, 1.902, 7.854], [2.843, 3.994, 11.112], [9.041, 8.372, 6.205], [6.501, -0.114, 12.669], [1.845, 1.586, 6.536], [8.748, 9.345, 12.613], [5.596, 4.886, 7.58], [4.46, 4.091, 10.986], [6.631, 9.842, 9.476], [3.397, 1.702, 6.126], [1.389, 2.006, 15.123], [3.217, 5.222, 8.319], [0.969, 8.95, 8.194], [6.674, 5.241, 5.319], [5.791, 7.36, 22.157], [3.331, 9.213, 18.874], [9.747, 5.621, 22.531], [6.292, 0.755, 16.776], [7.254, 9.283, 16.987], [9.071, 2.961, 16.227], [1.689, 9.118, 22.578], [4.494, 9.109, 22.527], [2.008, 3.862, 20.754], [9.788, 3.873, 20.567], [2.924, 4.156, 16.216], [6.01, 2.022, 19.098], [1.69, 5.612, 22.572], [7.264, 0.363, 20.766], [5.79, 0.36, 22.154], [6.936, 9.114, 22.584], [9.928, 0.177, 18.527], [9.794, 0.364, 20.57], [4.874, 2.943, 16.909], [9.74, 2.125, 22.521], [2.013, 0.362, 20.763], [3.327, 5.453, 18.932], [4.544, 7.354, 20.569], [7.266, 7.367, 20.773], [2.501, 2.291, 17.024], [1.023, 3.52, 17.833], [8.538, 9.191, 18.931], [4.537, 3.859, 20.561], [1.684, 2.116, 22.573], [5.523, 8.038, 16.567], [4.838, 0.513, 18.393], [8.884, 0.138, 16.824], [2.074, 5.432, 17.414], [9.796, 7.378, 20.578], [7.328, 9.221, 14.904], [7.26, 3.868, 20.761], [3.128, 5.611, 21.044], [6.931, 2.114, 22.572], [8.378, 5.617, 21.057], [0.54, 3.866, 22.15], [2.174, 9.253, 17.119], [4.543, 0.356, 20.566], [3.695, 2.287, 13.953], [4.493, 5.605, 22.523], [4.66, 7.495, 18.381], [0.153, 5.903, 17.468], [9.516, 7.316, 18.335], [9.425, 3.869, 18.135], [4.489, 2.112, 22.52], [8.196, 1.135, 14.346], [9.075, 2.054, 18.91], [0.546, 7.367, 22.161], [0.54, 0.366, 22.155], [2.944, 7.302, 17.164], [3.129, 9.113, 21.049], [6.936, 5.61, 22.582], [8.373, 2.118, 21.047], [5.797, 5.874, 18.512], [9.746, 9.125, 22.542], [3.124, 2.113, 21.043], [3.302, 2.058, 18.884], [0.893, 0.765, 17.228], [5.87, 9.243, 18.572], [6.961, 2.607, 16.103], [7.263, 3.776, 17.665], [5.786, 3.861, 22.149], [9.948, 1.251, 15.541], [8.382, 9.117, 21.061], [2.014, 7.365, 20.766], [5.416, 3.912, 18.635], [0.505, 8.843, 18.162], [8.636, 5.577, 18.995], [5.147, 1.107, 13.365], [3.067, 9.381, 11.08], [6.705, 3.875, 14.514], [5.117, 7.943, 11.856], [5.931, 7.063, 14.925], [8.316, 7.6, 16.872], [3.442, 0.379, 16.816], [-0.084, 10.254, 14.366]]}, "run_times": ["melt and quench of 2 cells with the learned potential PET-MAD, 64 runs (152 atoms): 1,968 to 5,319 s each on 4 vCPUs (AMD EPYC, Intel Xeon).", "r²SCAN relaxation, 122 runs (152 atoms): 125 to 1,780 s each on 16 vCPUs (AMD EPYC, Intel Xeon).", "HSE06 single point, 4 runs (152 atoms): 335 to 426 s each on 16 vCPUs (AMD EPYC)."]}